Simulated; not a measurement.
{"formula": "YVO3", "space_group": "P2_1/c", "property": "band gap and magnetic moments under pressure", "method": {"name": "r²SCAN+U (U = 1 eV on V), from cells of slightly less and more volume with the shape and atoms relaxed, at 0 K", "program": "dft", "known_error": "In our tests of r²SCAN on nine mostly stiff crystals without moments, the gap's dE/d ln V was on average 1.0 eV from the measured one and its dE/dP 7 meV per GPa, though a soft crystal's error per GPa can be many times that, and those tests say nothing of a magnet's slopes."}, "notes": ["The remaining notes are on the crystal's structure and ground state.", "In our tests on oxides, the gap in r²SCAN with a U missed measured ones by 0.5 eV on average, and was about as often too wide as too narrow.", "r²SCAN+U can choose the wrong magnetic order, or give one to a crystal that really has none.", "With a U, an order of the d orbitals can distort a crystal far more than it really does."], "caution": "Some of these results are doubtful; see the notes after them.", "structure": {"cell": {"a": 7.526, "b": 5.284, "c": 5.652, "beta": 90.08}, "sites": [["Y", "4e", 0.2501, 0.0213, 0.4293], ["V", "2a", 0, 0, 0], ["V", "2b", 0.5, 0, 0], ["O", "4e", 0.0561, 0.1954, 0.6898], ["O", "4e", 0.2502, 0.6117, 0.5394], ["O", "4e", 0.4417, 0.185, 0.7016]], "relaxed_in": "r²SCAN+U (U = 1 eV on V)", "starting_structure": "a measured one from the Crystallography Open Database"}, "values": {"gap_slope_with_pressure_meV_per_GPa": -5.0, "gap_slope_with_log_volume_eV": 1.0, "least_direct_gap_slope_with_log_volume_eV": 0.78, "log_moment_slope_with_log_volume": 0.27, "hydrostatic_bulk_modulus_GPa": 198}, "ground_state": {"method": "r²SCAN+U", "program": "dft", "energy_above_hull_meV_per_atom": 0, "band_gap_eV": 1.34, "magnetic_order": "antiferromagnetic"}, "notes_on_the_results": {"notes": ["With 2% less and more volume (steps of 0.02 in ln V), and the shape and atoms relaxed, in the same magnetic order, the pressure changes by +4.14 and −3.80 GPa, which is a bulk modulus of 198 GPa. Each 1% of volume changes a by 0.36%, b by 0.39% and c by 0.25%, and the angles too.", "The r²SCAN+U gap changes by −20 meV when squeezed and by +20 meV when stretched, so dE/d ln V is 1.00 eV and dE/dP is −5.0 meV per GPa.", "The least direct gap changes by −15 meV when squeezed and by +16 meV when stretched, so its dE/d ln V is 0.78 eV and its dE/dP is −4.0 meV per GPa.", "The integral of the spin density's size, which is 0.40 μB per atom, changes by −0.53% when squeezed and by +0.53% when stretched, so d ln m/d ln V is 0.27.", "A slope of under 1 eV in the volume is within the method's error, so even its sign is unsure.", "The remaining notes are on the crystal's structure and ground state.", "The crystal's structure is within 0.1 Å of space group Pnma.", "The crystal's relaxation began in space group Pnma with 20 atoms in the primitive cell, and didn't keep that symmetry."]}, "run_times": {"this_property": ["r²SCAN+U relaxation in a fixed cell, 9 runs (20 atoms, 160 k-points, spin-polarised): from 93 s (2 steps) to 9.2 min (5 steps) on 16 vCPUs (Intel Xeon), summing to 52 min.", "r²SCAN+U single point with band energies, 3 runs (20 atoms, 160 k-points, bands at 67 k-points, spin-polarised): 64 s to 2.4 min each on 16 vCPUs (Intel Xeon), summing to 5.7 min.", "Together these used 15 vCPU-hours."]}}